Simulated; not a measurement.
{"material": "amorphous SiO₂/largely crystalline HfO₂ with an oxide layer of Gd, at 10.9×10¹⁴ cations/cm²", "family": "thinner and thicker dipole layers between amorphous silica and largely crystalline hafnia", "design": {"dopant": "Gd", "codopant": null, "share": 50, "cations": 12}, "added_cations_1e14_per_cm2": {"Gd": 10.88}, "method": "Learned potentials made this structure. NEP89 quenched the two films, and PET-MAD relaxed them, and then, with every mass set to 25 u, melted the middle of the stack at 5000 K, held it at 3200 K for 4.5 ps, cooled it to 1400 K in 9 ps and then to 100 K, and relaxed it. r²SCAN in VASP at 420 eV (PAW, Γ point, dipole correction) then relaxed it for up to 12 steps, towards 0.12 eV/Å. Atoms tagged 0 stayed where the potentials put them, and those tagged 2 moved as one body. A threshold shift is the vacuum step of a blank, which is the same stack with a layer of HfO₂, less this stack's. The learned potential is poor for open 4f shells, so it melted Y in place of Gd, and only the DFT relaxation tells the two apart. There Gd is trivalent, with its 4f electrons held in the core, so their levels are left out of the gap. Our DFT code has no PAW file of Eu, Gd or Yb with 4f in the core, so VASP calculated these cells. The undoped ones are our DFT code's. The blank's layer has as many cations as this one. What HSE06 adds to the blank is taken from a blank with eight. No cell was tested for whether bonds still join the silica to the hafnia.", "check_against_measurements": "At this dose the method failed its check. With La, Al and Y, mean shifts from the blank were 0.37 V off, where predicting no shift gives 0.29, though the three came out in the measured order. From the stack with no layer, which wasn't the check's zero, they were 0.20 V off. The measured values were interpolated or scaled from other doses, and the other elements and quantities are unchecked at this one. Measured with Gd alone, in other stacks: about −0.35 V from a cap of unknown dose, though +0.11 V without the gate's silicon overlayer (Caraveo-Frescas et al., Applied Physics Letters, 2012).", "limits": "There is no silicon channel, gate metal or fixed charge, and the layer was put at the interface by hand. The potentials have no explicit long-range electrostatics. PET-MAD's energies favour large dipoles more than r²SCAN's do, so it probably exaggerates differences between layers. The slab's free faces can set its gap. The melt's height is fixed by an assumed volume for each oxide, which the added thickness mostly repeats.", "note": "This is one small glass. Its step scatters from glass to glass by 0.6 to 1.2 V, depending on the layer, so only the mean of many is a prediction. A state's shares are of its weight inside VASP's PAW spheres, and another division would give other shares.", "zero_of_the_shifts": "The blank only adds HfO₂ to HfO₂, which should shift nothing, yet its vacuum step lies 0.41 ± 0.05 V from that of the stack with no layer, for an unknown cause. So the zero of these shifts is unsure by about that much, and those from the blank were mostly more negative than the measured ones.", "threshold_shift_of_all_cells_V": {"mean": -0.701, "standard_error": 0.078, "cells": 128, "mean_from_the_stack_with_no_layer": -0.291}, "r2SCAN": {"vacuum_step_hafnia_less_silica_eV": -1.358, "slab_gap_eV": 4.199, "highest_filled_state_shares": {"O": 0.93, "Si": 0.0, "Hf": 0.06, "Gd": 0.01}, "lowest_empty_state_shares": {"O": 0.15, "Si": 0.0, "Hf": 0.74, "Gd": 0.1}, "threshold_shift_V": -0.618, "largest_force_left_eV_per_angstrom": 0.258, "dopants": {"Gd": {"effective_coordination_number": 5.6, "oxygen_bond_angstrom": 2.307, "share_of_its_oxygens_on_Si": 0.39, "share_of_its_oxygens_on_Hf": 0.63}}, "Si_O_Si_bridges": 41, "oxygens_on_one_Si": 14, "O_O_bonds": 0}, "structure_from_the_learned_potentials": {"cell_angstrom": [10.5, 10.5, 31.0], "elements": "O O Si O Si O O O O O Si Si O O O O O O O Si O O Si O O O O O Si O O O O Si O Si O Si O O Si O O O Si O O O Si O Si Si Si Si Si O O O O O O O O O Si Si Si Si O Si O Si Hf O O O Hf Hf O O O O O O Hf Hf O O O O O O O O O O O O O O O Hf Hf O O Hf Hf O O Hf Hf O O O Hf O O Hf Hf Hf O Hf O O O O O Hf O O Hf Hf O Hf O O O O Hf Hf O O Hf Hf Gd O Gd O O Gd O O Gd O O Gd O Gd O Gd O O Gd Gd O Gd O O Gd O O O O Gd", "tags": "000100110111100000111011001101010000010101100100101111111100111110000000112212212121222121111221222222112111122221221122112121122211211112121112111111111111111111111111111111", "positions_angstrom": [[3.497, 2.172, 6.514], [4.709, 10.22, 8.841], [0.591, 2.062, 8.876], [7.36, 2.502, 9.608], [2.102, 1.363, 6.524], [1.678, 7.81, 5.416], [0.674, 2.06, 10.604], [3.477, 3.412, 12.228], [9.574, 1.588, 8.532], [8.604, 0.297, 10.648], [6.966, 4.022, 9.987], [8.78, 5.65, 11.853], [5.738, 4.022, 11.087], [1.025, 2.388, 5.858], [9.637, 4.157, 6.607], [4.038, 8.484, 6.068], [7.383, 0.137, 8.483], [5.687, 0.768, 6.674], [4.92, 7.774, 10.97], [4.318, 4.676, 11.619], [9.336, 6.799, 10.867], [10.448, 8.305, 9.149], [4.943, 0.941, 9.839], [8.272, 4.514, 10.779], [1.365, 6.654, 7.796], [8.922, 6.267, 8.227], [7.789, 8.42, 9.744], [2.339, 7.789, 10.065], [2.509, 8.99, 6.174], [6.131, 0.231, 10.756], [2.26, 10.498, 5.649], [3.749, 1.268, 10.805], [4.19, 7.248, 8.445], [8.236, 1.189, 9.351], [9.948, 6.637, 5.881], [6.011, 10.142, 7.815], [7.526, 5.428, 6.187], [3.833, 7.125, 10.018], [5.747, 3.474, 6.589], [4.588, 9.096, 13.958], [4.978, 2.168, 7.128], [7.469, 6.016, 12.762], [0.983, 3.346, 16.11], [4.911, 2.234, 8.771], [9.001, 5.64, 6.735], [7.414, 9.138, 12.318], [5.216, 6.1, 6.549], [1.629, 1.094, 8.072], [0.547, 2.093, 15.155], [0.963, 3.523, 8.236], [3.546, 1.782, 12.299], [9.094, 7.432, 9.416], [8.197, 2.848, 15.322], [4.887, 0.084, 14.457], [7.427, 9.654, 10.779], [3.63, 5.534, 10.453], [4.682, 1.267, 13.312], [6.444, 0.172, 14.984], [6.573, 4.87, 8.642], [2.074, 9.091, 7.727], [9.401, 1.683, 15.497], [8.913, 4.278, 15.488], [10.003, 5.273, 12.791], [8.092, 0.192, 17.859], [0.658, 1.646, 12.232], [6.244, 4.941, 7.034], [4.938, 7.596, 7.076], [1.471, 7.997, 8.722], [6.199, 8.6, 7.349], [1.042, 6.544, 6.197], [1.518, 5.007, 5.914], [0.704, 3.779, 6.633], [9.821, 8.958, 21.403], [7.56, 2.596, 13.873], [6.349, 6.513, 23.769], [9.849, 3.99, 23.579], [4.625, 7.893, 18.658], [8.098, 5.397, 24.061], [8.094, 9.277, 25.515], [6.292, 5.27, 20.028], [6.348, 3.988, 23.577], [4.601, 2.691, 20.99], [2.848, 6.512, 23.77], [6.324, 0.398, 20.066], [4.598, 5.398, 24.061], [1.097, 0.15, 24.047], [8.101, 6.838, 25.581], [2.524, 7.518, 19.544], [9.847, 1.269, 23.761], [3.452, 8.07, 16.878], [8.211, 5.157, 21.913], [4.76, 2.409, 18.16], [4.314, 5.786, 17.875], [4.596, 9.278, 25.519], [4.598, 6.837, 25.584], [0.989, 5.206, 21.941], [6.345, 9.241, 23.565], [4.596, 4.024, 25.53], [9.848, 6.515, 23.759], [4.596, 1.582, 25.576], [9.848, 9.244, 23.563], [6.349, 7.987, 25.151], [4.291, 6.315, 15.929], [4.787, 8.193, 20.682], [2.848, 9.238, 23.565], [8.076, 6.176, 20.122], [10.007, 3.722, 21.588], [8.517, 2.397, 21.414], [10.15, 6.482, 16.25], [1.097, 5.398, 24.06], [9.848, 7.985, 25.146], [1.099, 4.024, 25.532], [1.097, 1.581, 25.578], [4.646, 9.974, 18.294], [2.848, 7.987, 25.152], [2.847, 1.264, 23.759], [1.12, 7.848, 21.699], [4.377, 1.181, 19.872], [9.848, 2.731, 25.159], [6.347, 2.73, 25.157], [2.697, 10.37, 19.925], [9.778, 10.395, 16.844], [8.096, 4.024, 25.533], [9.787, 4.867, 19.93], [2.846, 3.988, 23.576], [1.391, 5.14, 18.421], [4.494, 10.397, 21.909], [4.596, 0.148, 24.045], [1.093, 6.836, 25.581], [6.347, 1.265, 23.763], [8.27, 1.155, 19.793], [0.994, 1.093, 19.958], [8.097, 1.582, 25.579], [2.779, 9.003, 21.393], [9.909, 7.412, 19.874], [6.406, 7.724, 17.863], [1.066, 10.344, 21.857], [1.096, 9.276, 25.518], [1.018, 6.296, 20.306], [8.097, 0.151, 24.046], [7.753, 7.945, 21.075], [2.372, 5.876, 15.58], [6.32, 9.372, 21.464], [2.848, 2.73, 25.155], [1.438, 7.139, 17.295], [7.125, 2.746, 16.498], [2.714, 10.325, 17.211], [8.159, 10.325, 21.885], [4.105, 0.619, 15.777], [9.854, 4.143, 17.861], [7.269, 2.79, 19.215], [4.819, 4.355, 15.811], [6.549, 3.517, 21.336], [0.587, 2.758, 13.645], [1.017, 2.561, 21.162], [6.17, 4.251, 18.02], [10.072, 0.63, 12.751], [5.798, 7.648, 12.876], [2.284, 1.783, 18.448], [7.981, 7.184, 16.431], [2.131, 1.133, 12.67], [8.902, 9.271, 15.519], [2.927, 3.684, 17.45], [6.289, 4.527, 14.014], [8.092, 5.548, 18.012], [6.075, 0.803, 17.127], [9.992, 2.018, 18.719], [9.894, 10.276, 19.903], [8.257, 0.142, 13.711], [1.086, 0.708, 15.745], [4.673, 5.57, 12.939], [0.74, 9.262, 17.52], [6.204, 6.604, 15.096], [0.403, 5.145, 14.653]]}, "structure_after_r2SCAN": {"cell_angstrom": [10.5, 10.5, 31.0], "elements": "O O Si O Si O O O O O Si Si O O O O O O O Si O O Si O O O O O Si O O O O Si O Si O Si O O Si O O O Si O O O Si O Si Si Si Si Si O O O O O O O O O Si Si Si Si O Si O Si Hf O O O Hf Hf O O O O O O Hf Hf O O O O O O O O O O O O O O O Hf Hf O O Hf Hf O O Hf Hf O O O Hf O O Hf Hf Hf O Hf O O O O O Hf O O Hf Hf O Hf O O O O Hf Hf O O Hf Hf Gd O Gd O O Gd O O Gd O O Gd O Gd O Gd O O Gd Gd O Gd O O Gd O O O O Gd", "tags": "000100110111100000111011001101010000010101100100101111111100111110000000112212212121222121111221222222112111122221221122112121122211211112121112111111111111111111111111111111", "positions_angstrom": [[3.497, 2.172, 6.514], [4.709, 10.22, 8.841], [0.591, 2.062, 8.876], [7.326, 2.478, 9.623], [2.102, 1.363, 6.524], [1.678, 7.81, 5.416], [0.752, 2.04, 10.57], [3.496, 3.476, 12.221], [9.574, 1.588, 8.532], [8.598, 0.303, 10.655], [6.963, 4.014, 9.976], [8.8, 5.597, 11.803], [5.751, 4.073, 11.1], [1.025, 2.388, 5.858], [9.637, 4.157, 6.607], [4.038, 8.484, 6.068], [7.383, 0.137, 8.483], [5.687, 0.768, 6.674], [4.956, 7.778, 10.946], [4.32, 4.738, 11.604], [9.259, 6.832, 10.872], [10.448, 8.305, 9.149], [4.966, 0.94, 9.836], [8.297, 4.506, 10.694], [1.365, 6.654, 7.796], [8.922, 6.267, 8.227], [7.788, 8.439, 9.664], [2.347, 7.82, 10.064], [2.509, 8.99, 6.174], [6.127, 0.189, 10.754], [2.26, 10.498, 5.649], [3.795, 1.329, 10.795], [4.19, 7.248, 8.445], [8.236, 1.189, 9.351], [9.948, 6.637, 5.881], [6.011, 10.142, 7.815], [7.526, 5.428, 6.187], [3.836, 7.157, 10.014], [5.747, 3.474, 6.589], [4.666, 9.215, 13.837], [4.978, 2.168, 7.128], [7.512, 5.9, 12.772], [1.137, 3.365, 15.962], [4.911, 2.234, 8.771], [9.001, 5.64, 6.735], [7.494, 9.061, 12.244], [5.216, 6.1, 6.549], [1.629, 1.094, 8.072], [0.66, 2.103, 15.043], [0.963, 3.523, 8.236], [3.635, 1.854, 12.284], [9.088, 7.438, 9.403], [8.354, 2.87, 14.994], [5.041, 0.186, 14.343], [7.435, 9.635, 10.732], [3.618, 5.572, 10.443], [4.857, 1.437, 13.25], [6.596, 0.206, 14.848], [6.573, 4.87, 8.642], [2.074, 9.091, 7.727], [9.493, 1.703, 15.394], [9.096, 4.234, 15.388], [10.092, 5.182, 12.607], [8.153, 0.031, 17.707], [0.778, 1.585, 12.177], [6.244, 4.941, 7.034], [4.938, 7.596, 7.076], [1.471, 7.997, 8.722], [6.199, 8.6, 7.349], [1.042, 6.544, 6.197], [1.518, 5.007, 5.914], [0.704, 3.779, 6.633], [9.8, 8.948, 21.188], [7.882, 2.617, 13.491], [6.386, 6.565, 23.507], [9.886, 4.042, 23.317], [4.756, 7.88, 18.571], [8.136, 5.45, 23.799], [8.132, 9.329, 25.253], [6.399, 5.136, 19.747], [6.386, 4.04, 23.316], [4.501, 2.747, 20.828], [2.886, 6.564, 23.509], [6.431, 0.674, 19.887], [4.635, 5.45, 23.799], [1.134, 0.202, 23.785], [8.139, 6.89, 25.319], [2.645, 7.514, 19.437], [9.885, 1.321, 23.499], [3.602, 8.104, 16.742], [8.22, 5.232, 21.67], [4.994, 2.526, 18.072], [4.46, 5.903, 17.701], [4.633, 9.33, 25.257], [4.636, 6.889, 25.322], [1.014, 5.24, 21.692], [6.383, 9.293, 23.304], [4.634, 4.076, 25.268], [9.886, 6.567, 23.497], [4.634, 1.634, 25.314], [9.886, 9.296, 23.302], [6.386, 8.039, 24.89], [4.29, 6.372, 15.748], [4.863, 8.211, 20.571], [2.886, 9.29, 23.303], [8.032, 6.308, 19.799], [9.968, 3.841, 21.33], [8.517, 2.501, 21.017], [10.168, 6.622, 16.027], [1.134, 5.45, 23.798], [9.886, 8.038, 24.884], [1.136, 4.076, 25.27], [1.135, 1.633, 25.316], [4.857, 9.954, 18.16], [2.886, 8.039, 24.89], [2.885, 1.317, 23.498], [1.111, 7.907, 21.462], [4.393, 1.256, 19.688], [9.886, 2.783, 24.897], [6.385, 2.782, 24.896], [2.789, 10.303, 19.681], [9.942, 10.487, 16.792], [8.134, 4.076, 25.272], [9.784, 4.983, 19.694], [2.884, 4.04, 23.314], [1.466, 5.197, 18.265], [4.572, 10.465, 21.646], [4.634, 0.201, 23.784], [1.131, 6.889, 25.32], [6.385, 1.317, 23.501], [8.393, 1.165, 19.483], [1.1, 1.023, 19.748], [8.135, 1.634, 25.318], [2.824, 8.99, 21.17], [9.931, 7.479, 19.609], [6.713, 7.642, 18.298], [1.177, 10.418, 21.619], [1.134, 9.328, 25.256], [1.032, 6.342, 20.084], [8.135, 0.204, 23.784], [7.836, 8.026, 20.938], [2.378, 6.026, 15.39], [6.391, 9.487, 21.22], [2.885, 2.783, 24.894], [1.465, 7.196, 17.111], [6.988, 2.911, 15.863], [2.884, 10.325, 17.059], [8.195, 10.403, 21.669], [4.272, 0.737, 15.667], [9.838, 3.993, 17.721], [7.804, 2.784, 18.445], [4.685, 4.381, 15.682], [6.521, 3.482, 21.141], [0.604, 2.713, 13.513], [0.876, 2.638, 20.711], [6.305, 4.353, 17.642], [10.314, 0.433, 12.629], [5.875, 7.639, 12.858], [2.571, 1.797, 18.398], [8.081, 7.382, 16.365], [2.266, 1.16, 12.695], [9.083, 9.347, 15.396], [3.024, 3.744, 17.335], [6.252, 4.337, 13.929], [8.208, 5.606, 17.752], [6.248, 0.935, 16.996], [10.253, 1.69, 18.222], [9.937, 10.295, 19.748], [8.461, 0.061, 13.584], [1.207, 0.717, 15.614], [4.669, 5.622, 12.934], [0.871, 9.332, 17.456], [6.25, 6.618, 15.138], [0.451, 5.201, 14.504]]}, "run_times": ["melt and quench of 2 cells with the learned potential PET-MAD, 64 runs (174 atoms): 2,160 to 6,438 s each on 4 vCPUs (AMD EPYC, Intel Xeon).", "r²SCAN relaxation in VASP, 128 runs (174 atoms): 1,332 to 7,507 s each on 16 vCPUs (AMD EPYC, Intel Xeon).", "HSE06 single point in VASP, 4 runs (174 atoms): 1,498 to 1,744 s each on 16 vCPUs (AMD EPYC)."]}